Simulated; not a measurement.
{"formula": "SrMnOSe", "space_group": "P2_1/m", "property": "dielectric response", "method": {"name": "r²SCAN finite displacements for the vibrations and the Born charges, by forces and Berry phases, and HSE06 perturbation theory for the electronic permittivity, at 0 K, in its magnetic order", "program": "dft", "known_error": "In our tests of this method on magnetic insulators in which HSE06 gave a value, most of them with a U, the electronic permittivity was typically 5% from the measured one (12 crystals, whose mean errors reached 10%), and the static one typically 7% (15, many measured at room temperature, whose mean errors reached 21%)."}, "notes": ["The indices and the reflectance, at normal incidence, hold well below the gap and above the vibrations, and the polarisability is by Clausius and Mossotti's relation. A single permittivity is a mean over directions, and the single index and the reflectance follow from the mean electronic permittivity. The principal indices are listed lowest first, and the birefringence is their spread.", "Tensors have x along a and y in the plane of a and b, and a Born tensor is that of the atom at its site's listed position, with a row for each direction of the field.", "The listed frequencies are harmonic, at Γ and transverse, with each degenerate set given once. Stability away from Γ wasn't calculated.", "The remaining notes are on the crystal's structure and ground state.", "r²SCAN can choose the wrong magnetic order, or give one to a crystal that really has none."], "caution": "Some of these results are doubtful; see the notes after them.", "structure": {"cell": {"a": 6.951, "b": 4.144, "c": 7.058, "beta": 118.63}, "sites": [["Sr", "2e", 0.1257, 0.25, 0.3666], ["Mn", "2e", 0.5602, 0.25, 0.1704], ["O", "2e", 0.8167, 0.25, 0.4401], ["Se", "2e", 0.6797, 0.25, 0.8797]], "relaxed_in": "r²SCAN", "starting_structure": "a calculated one from the Open Quantum Materials Database"}, "values": {"static_permittivity": 8.51, "electronic_permittivity": 4.29, "ionic_permittivity": 4.22, "refractive_index": 2.07, "principal_refractive_indices": [1.984, 2.068, 2.158], "birefringence": 0.173, "reflectance_below_the_gap": 0.122, "electronic_polarisability_Å3_per_formula_unit": 11.1, "static_permittivity_tensor": [[8.69, 0, 0.53], [0, 8.66, 0], [0.53, 0, 8.17]], "electronic_permittivity_tensor": [[4.2, 0, -0.14], [0, 4.66, 0], [-0.14, 0, 4.01]], "born_charges_e": [{"site": "Sr", "mean": 2.58, "tensor": [[2.74, 0, -0.09], [0, 2.52, 0], [0.02, 0, 2.49]]}, {"site": "Mn", "mean": 1.55, "tensor": [[1.19, 0, 0.14], [0, 1.7, 0], [0.32, 0, 1.78]]}, {"site": "O", "mean": -2.36, "tensor": [[-2.12, 0, -0.25], [0, -2.01, 0], [-0.64, 0, -2.95]]}, {"site": "Se", "mean": -1.78, "tensor": [[-1.81, 0, 0.2], [0, -2.21, 0], [0.29, 0, -1.31]]}], "infrared_active_frequencies_cm-1": [83, 106, 114, 187, 197, 224, 327, 329, 562], "permittivity_that_each_adds": [0.23, 0.92, 0.74, 0.55, 0.15, 0.19, 0.56, 0.49, 0.4], "other_optical_frequencies_cm-1": [74, 90, 94, 119, 133, 158, 180, 187, 210, 305, 356, 606], "highest_polar_longitudinal_frequency_cm-1": 644}, "ground_state": {"method": "r²SCAN", "program": "dft", "energy_above_hull_meV_per_atom": 70, "magnetic_order": "antiferromagnetic"}, "notes_on_the_results": {"notes": ["Those differ slightly, which adds to the error of any difference between the runs, and can by itself fail a check.", "Perturbation theory here doesn't take r²SCAN with spin, so the electronic permittivity is HSE06's, on the same structure. The field's k-mesh was a little too coarse. So HSE06's response is corrected by half of the change that PBEsol+U shows from that mesh to a converged one, since HSE06's electronic permittivity changed by about that share in our tests. Uncorrected, the mean electronic permittivity is 4.22.", "Of the 4.22 that the ions add to the mean permittivity, 0.92 comes from the vibration at 106 cm⁻¹ (kinetic energy 47% Sr and 45% Se), 0.74 from that at 114 cm⁻¹ (50% Sr and 42% Se) and 0.56 from that at 327 cm⁻¹ (87% O and 13% Sr). The lowest vibration that adds 0.1 or more is at 83 cm⁻¹ (50% Sr, 26% Se and 18% Mn), and adds 0.23. The polar vibrations' mean frequency, weighted by what each adds and taken over inverse squares, is 143 cm⁻¹.", "The lowest optical vibration's kinetic energy is 43% Sr, 40% Se and 15% Mn, and the highest one's 84% O and 16% Mn.", "The structure's symmetry forbids piezoelectricity.", "For comparison, the crystal was relaxed again and calculated wholly in PBEsol, with a U of 3.9 eV on Mn. Its volume there is 0.5% larger. Its gap on the k-mesh is then 1.94 eV. That gives a mean electronic permittivity of 4.80 and a static one of 9.04, with the lowest vibration at 75 cm⁻¹. That relaxation, and any run in PBEsol with phonons or Berry phases, count in this record's times, but not in its values.", "The remaining notes are on the crystal's structure and ground state.", "The crystal's relaxation began in space group P4/nmm with 8 atoms in the primitive cell, and didn't keep that symmetry.", "The pattern of the opposed spins is in doubt, since the order that was lowest in rougher runs seems to lack a change of structure by which the ground state gained.", "Without a U, the gap in r²SCAN of a compound with moments on an open d shell can be several times too narrow."]}, "run_times": {"this_property": ["r²SCAN finite-difference Γ-point phonons with their ground state (8 atoms, 96 k-points, spin-polarised): 5.4 min on 16 vCPUs (Intel Xeon).", "r²SCAN single point with Berry-phase polarisation, 9 runs (8 atoms, 140 k-points, spin-polarised): 18 to 29 s each on 4 vCPUs, summing to 3.2 min.", "r²SCAN single point with Berry-phase polarisation, 8 runs (8 atoms, 140 k-points, spin-polarised): 8 to 31 s each on 16 vCPUs, summing to 2.7 min.", "HSE06 single point (8 atoms, 24 k-points, spin-polarised): 17 s on 16 vCPUs (Intel Xeon).", "HSE06 DFPT permittivity and Born charges with their ground state (8 atoms, 24 k-points, spin-polarised): 13 min on 16 vCPUs (Intel Xeon).", "PBEsol+U single point, 3 runs (spin-polarised): from 15 s (16 atoms, 24 k-points) to 32 s (8 atoms, 224 k-points) on 4 vCPUs (AMD EPYC), summing to 66 s.", "PBEsol+U single point, 2 runs (16 atoms, 135 k-points, spin-polarised): 17 to 21 s each on 16 vCPUs.", "PBEsol+U single point with band energies, 2 runs (8 atoms, spin-polarised): 11 s (210 k-points, bands at 116 k-points) and 17 s (224 k-points, bands at 113 k-points) on 16 vCPUs (AMD EPYC).", "PBEsol+U single point with band energies, 3 runs (8 atoms, spin-polarised): from 20 s (210 k-points, bands at 20 k-points) to 35 s (224 k-points, bands at 21 k-points) on 4 vCPUs (AMD EPYC), summing to 75 s.", "PBEsol+U DFPT permittivity and Born charges with their ground state (8 atoms, 24 k-points, spin-polarised): 68 s on 4 vCPUs (AMD EPYC).", "PBEsol+U DFPT permittivity and Born charges with their ground state (8 atoms, 96 k-points, 432-point k-mesh for the density and further k-points of its own for the field's response, spin-polarised): 2.0 min on 16 vCPUs (Intel Xeon).", "PBEsol+U relaxation (16 atoms, 24 k-points, spin-polarised, 6 steps): 19 s on 16 vCPUs (AMD EPYC).", "PBEsol+U DFPT Γ-point phonons, permittivity and Born charges with their ground state (8 atoms, 96 k-points, further k-points of its own for the field's response, spin-polarised): 41 s on 16 vCPUs (AMD EPYC).", "Together these used 7.3 vCPU-hours."]}}